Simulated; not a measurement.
{"subject": "Diffusion of one Ru adatom on Mo(110) with Ta in a quarter of its top layer", "series": ["Adatoms on Mo(110) with Ta in a quarter of its top layer, in which the adatom changes", "Ru adatoms on Mo(110), with a solute in a quarter of its top layer, in which the solute changes"], "substrate": "The cell has Mo₆₀Ta₄ and one adatom, in 10.89 × 10.89 Å at 109°, and is 22.2 Å high. It was cut from the bcc crystal (a = 3.143 Å in r²SCAN+rVV10), with close-packed rows along x, and its lowest 32 atoms are held. The added element's arrangement is a chosen model, p(2×2), and wasn't compared with others, such as mixed, clustered or misfitted ones. The clean slab was relaxed in each semilocal method, also from one random shake, which found nothing lower by over 0.02 eV. No other reconstruction was tried, whatever the real face does.", "method": {"r²SCAN+rVV10": "Plane-wave PAW in the DFT code, with a cutoff of 450 eV (the middle of a smooth one), 3 × 3 k-points centred on Γ, Gaussian smearing of 0.15 eV extrapolated to zero, and a dipole correction. Sites and saddles were run without spin, unless a test of each found a lower magnetic state. Each site and saddle is converged to 0.03 eV/Å on DFT's own forces, and each saddle's DFT curvature along its path is negative or nearly zero, unless a doubt says otherwise. Forces had an SCF tolerance of 1e-6 eV an atom, which is looser than the default. Each energy had the default, and the program's search for lower electronic states.", "PBEsol": "Converged in the same way at its own lattice constant (-0.4%), with a cutoff of 420 eV. Its points began at r²SCAN+rVV10's, and it had no search of its own for other sites or paths.", "RPBE": "Converged in the same way at its own lattice constant (+1.0%), with a cutoff of 420 eV. Its points began at r²SCAN+rVV10's, and it had no search of its own for other sites or paths.", "search": "The learned potential PET-MAD-S v1.6.0 and then PET-OMAD-S v1.0.0, corrected to this case's 19 r²SCAN+rVV10 points, proposed the structures. From 14 unlike places it found 2 sites and traced 4 paths between sites, and 5 exchanges with one surface atom, of which DFT followed the lowest if it came within about 0.6 eV of the hops. Every energy here is DFT's, but which sites a saddle joins, and the stability of each point in other directions, rest on that corrected potential. An exchange that DFT didn't follow can still end far below the adatom's lowest site.", "left_out": "The energies have no zero-point or thermal part, and no spin–orbit coupling. The cell is neutral, and the surface has no defects but those named."}, "known_errors": ["No measurement on a strained, capped, alloyed or partly covered metal was compared. Against 87 measured barriers on flat faces, mostly of metals, r²SCAN+rVV10's median error is 26% (0.08 eV), more often too high than too low, which misses our mark of 20%. Between cases that share an adatom or a substrate and differ by over 0.1 eV, it has the right order in 169 of 186 pairs, with a mean error of 47% of the mean difference. The measurements have errors too, and those of different laboratories sometimes differ severalfold. On the 67 that all three have, the median errors are 25% in r²SCAN+rVV10, 26% in PBEsol and 19% in RPBE.", "Against 26 measured adsorption energies of metal atoms, nearly all on metals, r²SCAN+rVV10's median error is 26% (0.53 eV; always guessing the measured median gives 15%), and it binds too strongly in 21. That misses our mark of 10%.", "A harder search from other starts, begun on another potential, was made for 24 random cases of this sort. It changed none of 31 barriers by over 0.03 eV, and 2 more had a value in only one of the searches. Rearranged structures are only met by chance, and it met one over 0.1 eV below the usual search's lowest in 1 of those cases. In one its lowest site was 1.6 eV (20%) higher.", "In 15 random cases on flat metals, two more layers with a finer k-mesh and more vacuum changed barriers by a mean of 0.01 eV (2% of their mean size) and at most 0.03 eV, and adsorption energies by a mean of 0.04 eV (1% or less of their mean size) and at most 0.14 eV. In 1 case the larger cell gave no barrier. In one more the two cells' lowest sites were unlike structures, 2.8 eV apart.", "In 11 random cases on flat metals, a wider cell changed barriers by a mean of 0.01 eV (3% of their mean size) and at most 0.07 eV, and adsorption energies by a mean of 0.04 eV (1% of their mean size) and at most 0.11 eV. In one more the two cells' lowest sites were unlike structures, 1.1 eV apart."], "meanings": "An adsorption energy is from the clean slab and the free atom, and is negative where the atom binds. A barrier for hopping is the highest saddle on the lowest route that was found from the adatom's lowest site to a copy of it, less that site's energy. A structure counts as rearranged, and not as a site, if an atom of the slab has left its place, or if the adatom lies over 2 Å below where it would touch the slab from above (by covalent radii).", "energies_eV": {"barrier for hopping, in the easiest direction": {"r²SCAN+rVV10": 0.872, "PBEsol": 0.909, "RPBE": 0.821}, "adsorption energy": {"r²SCAN+rVV10": -6.231, "PBEsol": -7.198, "RPBE": -5.781}}, "agreement_between_methods": ["The barrier for hopping spans 0.088 eV among these 3 methods, or 10% of their mean size.", "The adsorption energy spans 1.417 eV among these 3 methods, or 22% of their mean size.", "They agree on the sign of each energy that more than one of them gives."], "rates_per_second": {"about": "At 25, 100, 250 and 400 °C, for crossing one copy of that saddle from the site that its barrier counts from, by transition-state theory with no tunnelling or recrossing. Every method takes r²SCAN+rVV10's prefactors, which treat the adatom alone, on a held slab, as a quantum harmonic oscillator. The prefactors haven't been checked against measurements, and an error of 0.1 eV in a barrier changes a rate 49-fold at 25 °C and 5.6-fold at 400 °C.", "hopping, in the easiest direction": {"prefactor": "1.9e12, 1.9e12, 1.9e12, 1.9e12 (from vibrations of 2.0, 3.5 and 6.8 THz at the site, and 3.7 and 6.9 THz across the saddle)", "r²SCAN+rVV10": "3.5e-3, 3.2e0, 7.6e3, 5.6e5", "PBEsol": "8.2e-4, 1.0e0, 3.3e3, 3.0e5", "RPBE": "2.5e-2, 1.5e1, 2.3e4, 1.4e6", "fastest_over_slowest": "31, 15, 7, 4.6"}}, "routes_in_r²SCAN+rVV10": {"barrier for hopping, in the easiest direction": "Routes of this height span the whole plane. On the corrected potential one of them has 2 moves, of 2.9 and 2.6 Å, and advances by (5.4, 0.0) Å."}, "sites_and_saddles_in_r²SCAN+rVV10": {"lowest site": {"place": "a long bridge (the lattice's own site)", "nearest_neighbours_A": "1 Mo at 2.38, 1 Mo at 2.39, 1 Mo at 2.76, 1 Ta at 2.78", "height_over_the_clean_slab's_outermost_atom_A": 1.72, "most_displaced_atom_of_the_slab": "Ta, by 0.09 Å", "adatom's_Bader_charge_e": -0.69, "adatom's_Hirshfeld_moment_muB": 0.0, "change_in_the_work_function_eV": -0.28, "atoms_around_the_adatom_A": "Ru 0.00 0.00 0.00; Mo 0.87 1.35 -1.76; Mo -0.99 -1.27 -1.76; Mo 1.75 -1.24 -1.73; Ta -1.83 1.30 -1.65; Mo -0.06 0.05 -3.94; Ta -0.05 -3.83 -1.71; Ta 3.59 1.32 -1.71"}, "saddle of the hop": {"energy_over_the_lowest_site_eV": 0.872, "place": "a short bridge", "nearest_neighbours_A": "1 Mo at 2.29, 1 Ta at 2.39", "height_over_the_clean_slab's_outermost_atom_A": 1.8, "most_displaced_atom_of_the_slab": "Ta, by 0.09 Å", "adatom's_Bader_charge_e": -0.65, "adatom's_Hirshfeld_moment_muB": 0.0, "change_in_the_work_function_eV": -0.24, "adatom's_rough_share_of_the_motion_along_the_path": 0.95, "atoms_around_the_adatom_A": "Ru 0.00 0.00 0.00; Mo -1.30 0.01 -1.88; Ta 1.57 0.05 -1.80; Mo -0.31 -2.51 -1.80; Mo 0.56 2.56 -1.80; Mo -2.17 2.57 -1.84; Mo 2.43 -2.54 -1.84"}, "other site 1": {"energy_over_the_lowest_site_eV": 0.021, "place": "a long bridge (the lattice's own site)", "nearest_neighbours_A": "1 Mo at 2.33, 1 Ta at 2.44", "height_over_the_clean_slab's_outermost_atom_A": 1.75, "most_displaced_atom_of_the_slab": "Mo, by 0.08 Å", "adatom's_Bader_charge_e": -0.71, "adatom's_Hirshfeld_moment_muB": 0.0, "change_in_the_work_function_eV": -0.27, "atoms_around_the_adatom_A": "Ru 0.00 0.00 0.00; Mo -0.86 -1.21 -1.79; Ta 1.00 1.41 -1.71; Mo 1.89 -1.15 -1.75; Mo -1.71 1.40 -1.75; Mo 0.07 0.10 -3.99; Mo 0.08 -3.75 -1.82; Mo -3.56 -1.18 -1.82"}}, "clean_surface": {"work_function_eV": {"r²SCAN+rVV10": 4.79, "PBEsol": 4.74, "RPBE": 4.47}, "top_layer's_d_band_centre_from_the_Fermi_level_eV": {"r²SCAN+rVV10": {"Mo": -0.1, "Ta": 0.83}}}, "free_atom": {"moment_muB": {"r²SCAN+rVV10": 4.0, "PBEsol": 4.0, "RPBE": 4.0}}, "run_times": ["r²SCAN+rVV10 relaxation of a bulk metal in the DFT code (1 atoms): 9 s on 8 vCPUs (AMD EPYC).", "r²SCAN+rVV10 relaxation of a clean slab (64 atoms): 517 s on 16 vCPUs (AMD EPYC).", "search for sites and paths on the learned potential PET-MAD-S v1.6.0 (65 atoms): 273 s on 8 vCPUs (AMD EPYC).", "r²SCAN+rVV10 single points that steer the search in the DFT code, 6 runs (65 atoms): 43 to 462 s each on 16 vCPUs (AMD EPYC, Intel Xeon, Intel Xeon 6975P-C).", "search for sites and paths on the learned potential PET-OMAD-S v1.0.0, corrected to the DFT points so far, 3 runs (65 atoms): 109 to 491 s each on 8 vCPUs (AMD EPYC).", "r²SCAN+rVV10 points that settle a minimum, and its search for lower states, in the DFT code, 2 runs (65 atoms): 1,107 to 1,567 s each on 16 vCPUs (Intel Xeon).", "r²SCAN+rVV10 points that settle a saddle, and its search for lower states, in the DFT code (65 atoms): 1,966 s on 16 vCPUs (Intel Xeon).", "r²SCAN+rVV10 single point of a clean slab, with the search for lower states, in the DFT code (64 atoms): 786 s on 16 vCPUs (AMD EPYC).", "r²SCAN+rVV10 states of a free atom in the DFT code (1 atoms): 40 s on 8 vCPUs (AMD EPYC).", "r²SCAN+rVV10 single points for the adatom's vibrations in the DFT code, 2 runs (65 atoms): 214 to 389 s each on 16 vCPUs (AMD EPYC, AMD EPYC 9755).", "PBEsol relaxation of a bulk metal in the DFT code (1 atoms): 7 s on 8 vCPUs (AMD EPYC).", "PBEsol relaxation of a clean slab, 2 runs (64 atoms): 25 to 309 s each on 16 vCPUs (AMD EPYC).", "PBEsol single point of a clean slab, with the search for lower states, in the DFT code (64 atoms): 247 s on 16 vCPUs (AMD EPYC).", "PBEsol states of a free atom in the DFT code (1 atoms): 14 s on 8 vCPUs (AMD EPYC).", "PBEsol points that settle a minimum, and its search for lower states, in the DFT code, 2 runs (65 atoms): 228 to 246 s each on 16 vCPUs (AMD EPYC).", "PBEsol points that settle a saddle, and its search for lower states, in the DFT code (65 atoms): 314 s on 16 vCPUs (Intel Xeon).", "RPBE relaxation of a bulk metal in the DFT code (1 atoms): 7 s on 8 vCPUs (AMD EPYC).", "RPBE relaxation of a clean slab, 2 runs (64 atoms): 34 to 321 s each on 16 vCPUs (AMD EPYC).", "RPBE single point of a clean slab, with the search for lower states, in the DFT code (64 atoms): 302 s on 16 vCPUs (AMD EPYC).", "RPBE states of a free atom in the DFT code (1 atoms): 16 s on 8 vCPUs (AMD EPYC).", "RPBE points that settle a minimum, and its search for lower states, in the DFT code, 2 runs (65 atoms): 523 to 889 s each on 16 vCPUs (Intel Xeon).", "RPBE points that settle a saddle, and its search for lower states, in the DFT code (65 atoms): 692 s on 16 vCPUs (Intel Xeon)."]}